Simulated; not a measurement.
{"material": "monolayer WSi₂N₄ on Mg(0001)", "family": "contacts to monolayer semiconductors", "design": {"channel": "WSi2N4", "contact": "Mg", "face": null}, "system": "monolayer WSi₂N₄ on Mg(0001)", "channel": "WSi₂N₄", "contact": "Mg", "contact_structure": "hcp", "contact_face": "(0001)", "method": "One unstrained sheet on a slab of the contact, relaxed in r²SCAN+rVV10 by our DFT code, with 0.1 eV of Gaussian smearing, from a structure that the learned potential PET-MAD had chosen and relaxed. The free sheet's HSE06 band edges, with spin–orbit shifts from r²SCAN in VASP, are placed by the electrostatic potential at the sheet's innermost atoms. The values are the cells' weighted mean.", "check_against_measurements": {"summary": "Against published spectra of 18 monolayers on clean conductors (such as those of Bruix et al.), hole barriers were 0.20 eV off (root mean square, and 0.64 at worst), and the change from one channel to another 0.13 eV off, while three monolayer transistors' electron barriers (Xing et al. and Liu et al.) were 0.16 to 0.63 eV under the calculated ones. The change from one contact to another is much less sure: in those spectra it was 0.23 eV off, no better than predicting no change (0.20), and in devices, mostly of thicker flakes that were calculated as one sheet, it was 0.34 eV off against 0.42, a gain that rests on one laboratory's series, with only 5 of 14 large calculated changes measured at half their size or more. One more measured contact gave no result, as its relaxation didn't settle. A later comparison, with one spectrum each of MoSSe, WSSe, PtTe₂, phosphorene, arsenene and PbI₂ (such as that of Sakano et al.), was worse: their hole barriers were 0.38 eV off (0.73 for phosphorene), and a change of channel 0.41 eV, against 0.73 for predicting none. Beyond those, only the dichalcogenides of Mo and W, PtSe₂, InSe and GaSe were compared. The other properties, the metallic compounds and most of the other contacts weren't.", "properties": {"electron barrier": {"bar": "missed, with an error of 0.23 eV in a change of contact in spectra, against 0.20 for predicting no change, though it met the bar in devices and, over all the spectra, for a change of channel", "least_change_taken_as_resolved": "0.45 eV"}, "hole barrier": {"bar": "missed, with an error of 0.23 eV in a change of contact in spectra, against 0.20 for predicting no change, though it met the bar in devices and, over all the spectra, for a change of channel", "least_change_taken_as_resolved": "0.45 eV"}}, "failed": {"a barrier's change between two contacts, against spectra": "an error in a change of 0.23 eV, against a bar of 0.40 and 0.20 for predicting no change, though it beat that against devices"}}, "limits": "This is an ideal, clean and static contact to an undoped sheet, unlike a metal that is evaporated straight onto one. The free sheet's edges are moved rigidly, which leaves out the contact's screening of the gap and the mixing of their states. Barriers read from transistors can be far lower. Only pure Fe, Co and Ni have spin, and no charge density wave is looked for, though a contact's free top layer can relax into one. The sheet can shift one thin slab's work function by up to about 0.3 eV.", "definitions": "The electron barrier is the sheet's conduction edge less the Fermi level, and the hole barrier the Fermi level less its valence edge. The spacing is between the two facing planes of atoms. The work of separation parts the two without letting either relax.", "free_sheet": {"structure": "MoSi₂N₄ type (α₁)", "lattice_A": [2.892, 2.892], "ionisation_energy_eV": 5.548, "electron_affinity_eV": 2.854}, "values": {"electron_barrier_eV": 0.737, "hole_barrier_eV": 1.957, "work_function_of_slab_underside_eV": 3.888, "vacuum_level_change_on_adding_sheet_eV": -0.295, "rigid_work_of_separation_J_per_m2": 0.212, "spacing_between_outer_planes_A": 3.858}, "cells": [{"contact_thickness": "4 planes", "contact_strains": [0.0332, 0.0332], "area_A2": 65.18, "weight": 0.5, "values": {"electron_barrier_eV": 0.755, "hole_barrier_eV": 1.939, "work_function_of_slab_underside_eV": 3.901, "vacuum_level_change_on_adding_sheet_eV": -0.29, "rigid_work_of_separation_J_per_m2": 0.21, "spacing_between_outer_planes_A": 3.871}, "largest_force_eV_per_A": 0.002, "structure_from_learned_potential": {"cell_A": [[8.676, 0.0, 0.0], [-4.338, 7.513, 0.0], [0.0, 0.0, 31.689]], "symbols": ["W", "N", "Si", "N", "N", "Si", "N", "W", "N", "Si", "N", "N", "Si", "N", "W", "N", "Si", "N", "N", "Si", "N", "W", "N", "Si", "N", "N", "Si", "N", "W", "N", "Si", "N", "N", "Si", "N", "W", "N", "Si", "N", "N", "Si", "N", "W", "N", "Si", "N", "N", "Si", "N", "W", "N", "Si", "N", "N", "Si", "N", "W", "N", "Si", "N", "N", "Si", "N", "Mg", "Mg", "Mg", "Mg", "Mg", "Mg", "Mg", "Mg", "Mg", "Mg", "Mg", "Mg", "Mg", "Mg", "Mg", "Mg", "Mg", "Mg", "Mg", "Mg", "Mg", "Mg", "Mg", "Mg", "Mg", "Mg", "Mg", "Mg"], "positions_A": [[4.505, 1.988, 21.189], [4.504, 3.658, 22.454], [4.502, 3.656, 24.182], [5.949, 2.822, 24.688], [4.511, 3.654, 19.91], [4.511, 3.651, 18.204], [5.956, 2.81, 17.651], [3.06, 4.493, 21.185], [3.057, 6.162, 22.453], [3.056, 6.16, 24.182], [4.502, 5.326, 24.689], [3.058, 6.162, 19.908], [3.061, 6.162, 18.2], [4.502, 5.32, 17.67], [1.611, 6.996, 21.185], [1.612, 8.665, 22.454], [1.61, 8.664, 24.182], [3.057, 7.83, 24.689], [1.614, 8.667, 19.911], [1.617, 8.659, 18.206], [3.068, 7.832, 17.671], [7.396, 1.989, 21.184], [7.395, 3.658, 22.452], [7.394, 3.656, 24.18], [8.84, 2.822, 24.687], [7.397, 3.658, 19.898], [7.4, 3.656, 18.189], [8.855, 2.83, 17.647], [5.951, 4.492, 21.184], [5.947, 6.162, 22.454], [5.947, 6.16, 24.182], [7.394, 5.326, 24.687], [5.95, 6.16, 19.91], [5.945, 6.163, 18.204], [7.387, 5.328, 17.646], [4.504, 6.998, 21.184], [4.502, 8.667, 22.454], [4.502, 8.665, 24.182], [5.948, 7.83, 24.689], [4.504, 8.674, 19.909], [4.511, 8.672, 18.203], [5.953, 7.834, 17.681], [10.288, 1.99, 21.188], [10.287, 3.659, 22.454], [10.286, 3.656, 24.182], [11.732, 2.822, 24.689], [10.287, 3.66, 19.909], [10.297, 3.664, 18.204], [11.74, 2.822, 17.682], [8.841, 4.492, 21.184], [8.84, 6.161, 22.454], [8.84, 6.16, 24.182], [10.286, 5.327, 24.688], [8.835, 6.158, 19.908], [8.837, 6.162, 18.202], [10.286, 5.336, 17.664], [7.395, 6.997, 21.188], [7.394, 8.667, 22.456], [7.394, 8.665, 24.184], [8.84, 7.83, 24.689], [7.396, 8.667, 19.918], [7.398, 8.667, 18.215], [8.841, 7.831, 17.682], [-0.024, -0.023, 14.65], [3.095, 1.075, 14.613], [0.574, 3.156, 14.721], [-1.788, 5.376, 14.727], [6.16, 2.203, 14.7], [3.712, 4.309, 14.632], [1.272, 6.419, 14.657], [-0.62, 1.789, 12.128], [2.479, 2.862, 12.128], [0.0, 5.009, 12.128], [-2.479, 7.156, 12.128], [5.577, 3.936, 12.128], [3.098, 6.082, 12.128], [4.958, 0.716, 12.128], [0.0, 0.0, 9.566], [3.098, 1.073, 9.566], [0.62, 3.22, 9.566], [-1.859, 5.367, 9.566], [6.197, 2.147, 9.566], [3.718, 4.293, 9.566], [1.239, 6.44, 9.566], [-0.62, 1.789, 7.0], [2.479, 2.862, 7.0], [0.0, 5.009, 7.0], [-2.479, 7.156, 7.0], [5.577, 3.936, 7.0], [3.098, 6.082, 7.0], [4.958, 0.716, 7.0]]}, "structure_after_dft": {"cell_A": [[8.676, 0.0, 0.0], [-4.338, 7.513, 0.0], [0.0, 0.0, 31.689]], "symbols": ["W", "N", "Si", "N", "N", "Si", "N", "W", "N", "Si", "N", "N", "Si", "N", "W", "N", "Si", "N", "N", "Si", "N", "W", "N", "Si", "N", "N", "Si", "N", "W", "N", "Si", "N", "N", "Si", "N", "W", "N", "Si", "N", "N", "Si", "N", "W", "N", "Si", "N", "N", "Si", "N", "W", "N", "Si", "N", "N", "Si", "N", "W", "N", "Si", "N", "N", "Si", "N", "Mg", "Mg", "Mg", "Mg", "Mg", "Mg", "Mg", "Mg", "Mg", "Mg", "Mg", "Mg", "Mg", "Mg", "Mg", "Mg", "Mg", "Mg", "Mg", "Mg", "Mg", "Mg", "Mg", "Mg", "Mg", "Mg", "Mg", "Mg"], "positions_A": [[4.512, 1.993, 21.419], [4.512, 3.662, 22.67], [4.512, 3.662, 24.404], [5.958, 2.828, 24.898], [4.513, 3.662, 20.168], [4.513, 3.662, 18.434], [5.959, 2.826, 17.941], [3.066, 4.497, 21.419], [3.066, 6.167, 22.67], [3.066, 6.167, 24.404], [4.512, 5.332, 24.898], [3.066, 6.167, 20.168], [3.066, 6.167, 18.434], [4.512, 5.331, 17.942], [1.62, 7.002, 21.419], [1.621, 8.671, 22.67], [1.62, 8.671, 24.404], [3.066, 7.836, 24.898], [1.62, 8.671, 20.168], [1.62, 8.67, 18.434], [3.067, 7.836, 17.942], [7.404, 1.993, 21.419], [7.404, 3.662, 22.67], [7.404, 3.662, 24.404], [8.85, 2.828, 24.898], [7.404, 3.662, 20.167], [7.404, 3.662, 18.432], [8.851, 2.829, 17.94], [5.958, 4.497, 21.419], [5.958, 6.167, 22.67], [5.958, 6.167, 24.404], [7.404, 5.332, 24.898], [5.958, 6.167, 20.168], [5.957, 6.167, 18.434], [7.403, 5.332, 17.94], [4.512, 7.002, 21.419], [4.512, 8.671, 22.67], [4.512, 8.671, 24.404], [5.958, 7.836, 24.898], [4.512, 8.672, 20.168], [4.513, 8.672, 18.434], [5.958, 7.837, 17.944], [10.296, 1.993, 21.419], [10.296, 3.663, 22.67], [10.296, 3.662, 24.404], [11.742, 2.828, 24.898], [10.296, 3.663, 20.168], [10.297, 3.663, 18.434], [11.742, 2.828, 17.944], [8.85, 4.497, 21.419], [8.85, 6.167, 22.67], [8.85, 6.167, 24.404], [10.296, 5.332, 24.898], [8.849, 6.167, 20.168], [8.849, 6.167, 18.434], [10.295, 5.333, 17.942], [7.404, 7.002, 21.419], [7.404, 8.671, 22.67], [7.404, 8.671, 24.404], [8.85, 7.836, 24.898], [7.404, 8.671, 20.169], [7.404, 8.672, 18.436], [8.849, 7.836, 17.944], [-0.002, -0.001, 14.069], [3.099, 1.073, 14.064], [0.616, 3.215, 14.077], [-1.853, 5.367, 14.077], [6.195, 2.152, 14.075], [3.718, 4.296, 14.069], [1.242, 6.438, 14.07], [-0.62, 1.789, 11.502], [2.479, 2.862, 11.502], [0.0, 5.009, 11.502], [-2.479, 7.156, 11.502], [5.577, 3.936, 11.502], [3.098, 6.082, 11.502], [4.958, 0.716, 11.502], [0.0, 0.0, 8.959], [3.098, 1.073, 8.959], [0.62, 3.22, 8.959], [-1.859, 5.367, 8.959], [6.197, 2.147, 8.959], [3.718, 4.293, 8.959], [1.239, 6.44, 8.959], [-0.62, 1.789, 6.392], [2.479, 2.862, 6.392], [0.0, 5.009, 6.392], [-2.479, 7.156, 6.392], [5.577, 3.936, 6.392], [3.098, 6.082, 6.392], [4.958, 0.716, 6.392]]}}, {"contact_thickness": "5 planes", "contact_strains": [0.0332, 0.0332], "area_A2": 65.18, "weight": 0.5, "values": {"electron_barrier_eV": 0.719, "hole_barrier_eV": 1.975, "work_function_of_slab_underside_eV": 3.875, "vacuum_level_change_on_adding_sheet_eV": -0.301, "rigid_work_of_separation_J_per_m2": 0.215, "spacing_between_outer_planes_A": 3.844}, "largest_force_eV_per_A": 0.007, "structure_from_learned_potential": {"cell_A": [[8.676, 0.0, 0.0], [-4.338, 7.513, 0.0], [0.0, 0.0, 34.236]], "symbols": ["W", "N", "Si", "N", "N", "Si", "N", "W", "N", "Si", "N", "N", "Si", "N", "W", "N", "Si", "N", "N", "Si", "N", "W", "N", "Si", "N", "N", "Si", "N", "W", "N", "Si", "N", "N", "Si", "N", "W", "N", "Si", "N", "N", "Si", "N", "W", "N", "Si", "N", "N", "Si", "N", "W", "N", "Si", "N", "N", "Si", "N", "W", "N", "Si", "N", "N", "Si", "N", "Mg", "Mg", "Mg", "Mg", "Mg", "Mg", "Mg", "Mg", "Mg", "Mg", "Mg", "Mg", "Mg", "Mg", "Mg", "Mg", "Mg", "Mg", "Mg", "Mg", "Mg", "Mg", "Mg", "Mg", "Mg", "Mg", "Mg", "Mg", "Mg", "Mg", "Mg", "Mg", "Mg", "Mg", "Mg"], "positions_A": [[5.106, 4.042, 23.731], [5.105, 5.71, 24.999], [5.105, 5.708, 26.728], [6.552, 4.874, 27.235], [5.105, 5.709, 22.446], [5.105, 5.71, 20.737], [6.559, 4.885, 20.193], [3.661, 6.544, 23.732], [3.658, 8.214, 25.002], [3.659, 8.213, 26.73], [5.106, 7.378, 27.235], [3.659, 8.214, 22.459], [3.654, 8.217, 20.755], [5.095, 7.383, 20.202], [2.214, 9.051, 23.732], [2.213, 10.72, 25.001], [2.213, 10.717, 26.729], [3.66, 9.883, 27.236], [2.214, 10.727, 22.455], [2.22, 10.725, 20.749], [3.664, 9.888, 20.229], [7.998, 4.042, 23.735], [7.998, 5.711, 25.001], [7.997, 5.709, 26.729], [9.444, 4.874, 27.236], [7.996, 5.711, 22.457], [8.004, 5.715, 20.752], [9.447, 4.873, 20.228], [6.551, 6.544, 23.732], [6.552, 8.214, 25.002], [6.551, 8.212, 26.73], [7.998, 7.379, 27.236], [6.546, 8.211, 22.458], [6.547, 8.212, 20.752], [7.996, 7.386, 20.22], [5.106, 9.049, 23.736], [5.106, 10.719, 25.004], [5.105, 10.717, 26.731], [6.552, 9.883, 27.236], [5.107, 10.719, 22.466], [5.11, 10.718, 20.762], [6.552, 9.88, 20.229], [10.892, 4.04, 23.735], [10.89, 5.71, 25.001], [10.889, 5.708, 26.729], [12.336, 4.874, 27.235], [10.897, 5.706, 22.456], [10.893, 5.703, 20.75], [12.337, 4.862, 20.194], [9.445, 6.545, 23.732], [9.443, 8.214, 25.001], [9.443, 8.213, 26.729], [10.889, 7.378, 27.236], [9.444, 8.216, 22.456], [9.446, 8.213, 20.748], [10.888, 7.373, 20.22], [7.998, 9.048, 23.732], [7.998, 10.718, 25.001], [7.997, 10.717, 26.729], [9.444, 9.883, 27.236], [8.001, 10.719, 22.456], [8.003, 10.709, 20.75], [9.456, 9.882, 20.211], [0.072, -0.002, 17.236], [3.119, 1.075, 17.17], [0.627, 3.222, 17.156], [-1.872, 5.302, 17.27], [6.17, 2.128, 17.2], [3.699, 4.363, 17.259], [1.237, 6.468, 17.191], [-0.62, 1.789, 14.671], [2.479, 2.862, 14.671], [0.0, 5.009, 14.671], [-2.479, 7.156, 14.671], [5.577, 3.936, 14.671], [3.098, 6.082, 14.671], [4.958, 0.716, 14.671], [0.0, 0.0, 12.12], [3.098, 1.073, 12.12], [0.62, 3.22, 12.12], [-1.859, 5.367, 12.12], [6.197, 2.147, 12.12], [3.718, 4.293, 12.12], [1.239, 6.44, 12.12], [-0.62, 1.789, 9.563], [2.479, 2.862, 9.563], [0.0, 5.009, 9.563], [-2.479, 7.156, 9.563], [5.577, 3.936, 9.563], [3.098, 6.082, 9.563], [4.958, 0.716, 9.563], [0.0, 0.0, 7.0], [3.098, 1.073, 7.0], [0.62, 3.22, 7.0], [-1.859, 5.367, 7.0], [6.197, 2.147, 7.0], [3.718, 4.293, 7.0], [1.239, 6.44, 7.0]]}, "structure_after_dft": {"cell_A": [[8.676, 0.0, 0.0], [-4.338, 7.513, 0.0], [0.0, 0.0, 34.236]], "symbols": ["W", "N", "Si", "N", "N", "Si", "N", "W", "N", "Si", "N", "N", "Si", "N", "W", "N", "Si", "N", "N", "Si", "N", "W", "N", "Si", "N", "N", "Si", "N", "W", "N", "Si", "N", "N", "Si", "N", "W", "N", "Si", "N", "N", "Si", "N", "W", "N", "Si", "N", "N", "Si", "N", "W", "N", "Si", "N", "N", "Si", "N", "W", "N", "Si", "N", "N", "Si", "N", "Mg", "Mg", "Mg", "Mg", "Mg", "Mg", "Mg", "Mg", "Mg", "Mg", "Mg", "Mg", "Mg", "Mg", "Mg", "Mg", "Mg", "Mg", "Mg", "Mg", "Mg", "Mg", "Mg", "Mg", "Mg", "Mg", "Mg", "Mg", "Mg", "Mg", "Mg", "Mg", "Mg", "Mg", "Mg"], "positions_A": [[5.112, 4.046, 24.013], [5.112, 5.715, 25.263], [5.112, 5.715, 26.998], [6.558, 4.881, 27.491], [5.112, 5.715, 22.761], [5.112, 5.715, 21.026], [6.559, 4.882, 20.533], [3.666, 6.55, 24.013], [3.666, 8.22, 25.264], [3.666, 8.22, 26.998], [5.112, 7.385, 27.491], [3.666, 8.22, 22.762], [3.665, 8.22, 21.028], [5.11, 7.385, 20.535], [2.22, 9.055, 24.013], [2.22, 10.724, 25.264], [2.22, 10.724, 26.998], [3.666, 9.889, 27.492], [2.22, 10.725, 22.762], [2.221, 10.725, 21.028], [3.666, 9.89, 20.537], [8.004, 4.046, 24.013], [8.004, 5.716, 25.264], [8.004, 5.715, 26.998], [9.45, 4.881, 27.492], [8.003, 5.715, 22.762], [8.004, 5.716, 21.028], [9.45, 4.88, 20.537], [6.558, 6.55, 24.013], [6.558, 8.22, 25.264], [6.558, 8.22, 26.998], [8.004, 7.385, 27.492], [6.557, 8.219, 22.762], [6.557, 8.22, 21.028], [8.003, 7.386, 20.536], [5.112, 9.054, 24.013], [5.112, 10.724, 25.264], [5.112, 10.724, 26.998], [6.558, 9.889, 27.492], [5.112, 10.724, 22.763], [5.112, 10.724, 21.03], [6.558, 9.889, 20.537], [10.896, 4.045, 24.013], [10.896, 5.715, 25.264], [10.896, 5.715, 26.998], [12.342, 4.88, 27.491], [10.896, 5.715, 22.762], [10.896, 5.715, 21.028], [12.342, 4.879, 20.534], [9.45, 6.55, 24.013], [9.45, 8.22, 25.264], [9.45, 8.22, 26.998], [10.896, 7.385, 27.492], [9.449, 8.22, 22.762], [9.45, 8.22, 21.028], [10.895, 7.384, 20.536], [8.004, 9.054, 24.013], [8.004, 10.724, 25.264], [8.004, 10.724, 26.998], [9.45, 9.889, 27.492], [8.004, 10.724, 22.762], [8.004, 10.723, 21.028], [9.451, 9.889, 20.536], [0.006, -0.001, 16.694], [3.1, 1.072, 16.689], [0.618, 3.22, 16.685], [-1.861, 5.361, 16.697], [6.193, 2.146, 16.69], [3.717, 4.299, 16.696], [1.24, 6.441, 16.689], [-0.62, 1.789, 14.116], [2.479, 2.862, 14.116], [0.0, 5.009, 14.116], [-2.479, 7.156, 14.116], [5.577, 3.936, 14.116], [3.098, 6.082, 14.116], [4.958, 0.716, 14.116], [0.0, 0.0, 11.568], [3.098, 1.073, 11.568], [0.62, 3.22, 11.568], [-1.859, 5.367, 11.568], [6.197, 2.147, 11.568], [3.718, 4.293, 11.568], [1.239, 6.44, 11.568], [-0.62, 1.789, 9.022], [2.479, 2.862, 9.022], [0.0, 5.009, 9.022], [-2.479, 7.156, 9.022], [5.577, 3.936, 9.022], [3.098, 6.082, 9.022], [4.958, 0.716, 9.022], [0.0, 0.0, 6.451], [3.098, 1.073, 6.451], [0.62, 3.22, 6.451], [-1.859, 5.367, 6.451], [6.197, 2.147, 6.451], [3.718, 4.293, 6.451], [1.239, 6.44, 6.451]]}}], "run_times": ["starting structure from the learned potential PET-MAD, 2 runs (91 to 98 atoms): 61 to 62 s each on 16 vCPUs (AMD EPYC).", "r²SCAN+rVV10 relaxation in our DFT code (91 atoms): 1,124 s on 16 vCPUs (Intel Xeon).", "r²SCAN+rVV10 single point in our DFT code, 2 runs (91 to 98 atoms): 102 to 118 s each on 60 vCPUs (AMD EPYC, Intel Xeon).", "r²SCAN+rVV10 single points on the whole and its two parts in our DFT code (91 atoms): 163 s on 16 vCPUs (Intel Xeon).", "r²SCAN+rVV10 relaxation in our DFT code (98 atoms): 423 s on 60 vCPUs (Intel Xeon).", "r²SCAN+rVV10 single points on the whole and its two parts in our DFT code (98 atoms): 122 s on 60 vCPUs (Intel Xeon)."]}